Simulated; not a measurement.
{"formula": "SiPN3", "space_group": "Cc", "property": "elastic stiffness", "method": {"name": "r²SCAN, from the stresses under strains of about 1% with the atoms relaxed, at 0 K", "program": "dft", "known_error": "In our tests of r²SCAN on semiconductors and insulators without moments, the bulk modulus was typically 6% from the measured one (167 crystals), and the shear modulus 4%, mostly too high (57)."}, "notes": ["The constants are the independent ones, in Voigt's notation, with x along a and y in the plane of a and b.", "The first three moduli are a polycrystal's, as Hill's means of Reuss's and Voigt's bounds, and they give the sound speeds and the Debye temperature. The hydrostatic bulk modulus is a single crystal's, in the limit of zero pressure. The minimum conductivity is Cahill's estimate of what vibrations alone would carry in the same solid fully disordered, at high temperature, and isn't the crystal's.", "An elastically stable crystal can still have unstable vibrations.", "The remaining notes are on the crystal's structure and ground state.", "The gap in r²SCAN is typically 20 to 30% too narrow, by our tests."], "caution": "The crystal's structure or ground state is in some doubt; see the notes after the results.", "values": {"bulk_modulus_GPa": 147, "shear_modulus_GPa": 116, "young_modulus_GPa": 275, "poisson_ratio": 0.19, "elastically_stable": true, "elastic_constants_GPa": {"C11": 256, "C12": 76.4, "C13": 29.5, "C22": 409, "C23": 53.9, "C33": 373, "C44": 75.6, "C55": 151, "C66": 89.0, "C15": -2.8, "C25": -2.6, "C35": 1.0, "C46": -1.3}, "density_g_per_cm3": 2.99, "hydrostatic_bulk_modulus_GPa": 144, "bulk_modulus_bounds_GPa": [144, 151], "shear_modulus_bounds_GPa": [110, 122], "universal_anisotropy_index": 0.58, "bulk_over_shear_modulus": 1.27, "young_moduli_along_x_y_z_GPa": [241, 381, 364], "linear_compressibilities_along_x_y_z_per_TPa": [3.19, 1.56, 2.21], "longitudinal_sound_speed_km_per_s": 10.0, "transverse_sound_speed_km_per_s": 6.22, "mean_sound_speed_km_per_s": 6.86, "debye_temperature_K": 912, "minimum_lattice_thermal_conductivity_W_per_m_K": 2.5}, "structure": {"cell": {"a": 5.249, "b": 9.133, "c": 9.361, "beta": 90.18}, "sites": [["Si", "4a", 0, 0.1593, 0], ["Si", "4a", 0.1761, 0.3388, 0.2485], ["P", "4a", 0.0059, 0.1713, 0.4949], ["P", "4a", 0.1845, 0.331, 0.7462], ["N", "4a", 0.0749, 0.011, 0.4651], ["N", "4a", 0.1056, 0.4897, 0.7161], ["N", "4a", 0.2097, 0.2894, 0.4254], ["N", "4a", 0.222, 0.279, 0.919], ["N", "4a", 0.4612, 0.2844, 0.6749], ["N", "4a", 0.4698, 0.2848, 0.1693]], "relaxed_in": "r²SCAN", "starting_structure": "a calculated one from the Alexandria database"}, "ground_state": {"method": "r²SCAN", "program": "dft", "energy_above_hull_meV_per_atom": 17, "magnetic_order": "none"}, "notes_on_the_results": {"notes": ["The remaining notes are on the crystal's structure and ground state.", "Another structure of this formula, one from the Materials Project in space group P2_1, lies 8 meV per atom below the crystal."]}, "run_times": {"this_property": ["r²SCAN relaxation in a fixed cell for the elastic constants, 9 runs (20 atoms, 108 k-points): from 9 s (5 steps) to 26 s (6 steps) on 16 vCPUs, summing to 2.6 min."]}}